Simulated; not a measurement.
{"formula": "Ba8InGe2", "space_group": "C2/m", "property": "relaxed structure and formation energy", "method": {"name": "r²SCAN", "program": "our DFT code", "known_error": "On alloys and other crystals with few anions or none in our tests, it missed measured formation enthalpies by 0.05 eV per atom and volumes by 1.5% on average. Its competing phases and elements may have used any of our builds. Put on one zero, their energies agreed within 0.13 meV per atom in nine of ten, but about one magnetic run in fifty ended in another state."}, "notes": ["A learned potential took the relaxation's first steps, and DFT finished it. No distortion of lower symmetry was looked for, except any that an order of spins or orbitals brings, so the crystal may be unstable against one.", "The hull is built from a list of measured and predicted phases of these elements, in the same method. Most of those were relaxed by a learned potential and then loosely by DFT, which in a few left the potential's cell as it was.", "The states at the Fermi level are averaged over about 0.1 eV.", "A label such as Ba1 counts that element's sites, in the structure's order.", "The formation energy is relative to bcc Ba, tetragonal In and diamond Ge.", "Our list of phases has no other structure of this formula, so none was compared."], "caution": "Some of these results are doubtful; see the notes after them.", "values": {"formation_energy_eV_per_atom": -0.418, "energy_above_hull_meV_per_atom": 58, "cohesive_energy_eV_per_atom": 2.82, "band_gap_eV": 0.0, "states_at_fermi_level_per_eV_per_atom": 0.32, "unenhanced_sommerfeld_coefficient_mJ_per_K2_per_mol_of_atoms": 0.76, "density_g_per_cm3": 4.62, "volume_Å3_per_atom": 44.42, "magnetic_order": "antiferromagnetic", "kind_of_order_is_decided_in_this_method": true, "net_moment_μB_per_formula_unit": 0.0, "dimensions_of_bonding": 3, "is_polar": false, "nearest_neighbours_Å": {"Ba–Ge": 3.27, "Ba–In": 3.56}, "neighbours": {"Ba1": "1 In at 3.68 Å, 10 Ba at 4.03 to 4.60 Å and 2 Ge at 4.05 Å", "Ba2": "3 Ge (1 at 3.38 and 2 at 3.58 Å), 1 In at 3.71 Å and 9 Ba at 3.86 to 4.60 Å", "Ba3": "3 Ge (1 at 3.27 and 2 at 3.63 Å) and 8 Ba at 3.86 to 4.27 Å", "Ba4": "1 Ge at 3.48 Å, 2 In at 3.56 Å and 7 Ba at 3.98 to 4.38 Å", "In": "8 Ba (4 at 3.56, 2 at 3.68 and 2 at 3.71 Å) [cube]", "Ge": "9 Ba at 3.27 to 4.05 Å [2 more Ba at 4.83 to 4.95 Å]"}, "lowest_mixture_of_other_formulas": [{"formula": "Ba2Ge", "space_group": "Pnma", "share_of_atoms": 0.545, "formation_energy_eV_per_atom": -0.64, "structure_is_from": "the Materials Project"}, {"formula": "Ba28In11", "space_group": "Imm2", "share_of_atoms": 0.322, "formation_energy_eV_per_atom": -0.395, "structure_is_by_analogy": true}, {"formula": "Ba", "share_of_atoms": 0.132}], "energy_above_that_mixture_meV_per_atom": 58}, "structure": {"cell": {"a": 21.323, "b": 5.81, "c": 8.092, "beta": 102.93}, "sites": [["Ba", "4i", 0.0927, 0, 0.4425], ["Ba", "4i", 0.1695, 0, 0.9553], ["Ba", "4i", 0.2935, 0, 0.6736], ["Ba", "4i", 0.4572, 0, 0.2034], ["In", "2a", 0, 0, 0], ["Ge", "4i", 0.3022, 0, 0.2755]], "relaxed_in": "r²SCAN", "before_relaxation": {"source": "a calculated one from the Alexandria database", "space_group": "C2/m", "cell": {"a": 21.48, "b": 5.814, "c": 8.15, "beta": 104.56}, "sites": [["Ba", "4i", 0.0925, 0, 0.4463], ["Ba", "4i", 0.17, 0, 0.9593], ["Ba", "4i", 0.2944, 0, 0.6737], ["Ba", "4i", 0.4585, 0, 0.2069], ["In", "2a", 0, 0, 0], ["Ge", "4i", 0.3058, 0, 0.279]]}}, "repeats": [{"of": "relaxation and ground state", "report": ["VASP relaxed Ba₈InGe₂ again in r²SCAN, from our DFT code's structure but with its own starting spins, with VASP's own PAW files and energies of the elements. Our DFT code's values are in brackets.", "It has space group C2/m, with a = 21.311 Å (21.323 Å), b = 5.814 Å (5.810 Å), c = 8.100 Å (8.092 Å), β = 102.94° (102.93°), and no atom shifted by more than 0.008 Å within the cell.", "Formation energy: −0.419 eV per atom (−0.418).", "Volume: 44.47 Å³ per atom (44.42).", "Gap: 0.00 eV (0.00).", "Net moment: 0.00 μB per formula unit (0.00).", "Largest site moment: 0.23 μB (0.23).", "Magnetism: antiferromagnetic, with no net moment. Spins are opposed in all of the Ba1–In pairs at 3.68 Å and in none of the Ba1–Ba1 pairs at 4.27 Å. The spins form alternating (101) layers, 3.4 Å apart. The moments within atomic spheres, whose radii are about 0.4 of each atom's shortest bond and so grow with it, are Ba1 ±0.20, Ba3 ±0.04, Ba4 ±0.09, In ±0.23 μB. DFT often gives a metal weak moments that the real one lacks, so these may not be real.", "This is the lowest state found from 14 collinear starts. On the structure relaxed from parallel spins, rougher runs with fewer k-points give the states these energies in meV per magnetic atom, by the share of pairs that are opposed: this order (all of Ba1–In at 3.69 Å, none of Ba1–Ba1 at 5.80 Å and half at 7.20 Å), −8.1; all of Ba1–In at 3.69 Å, none of Ba1–Ba1 at 5.80 Å and none at 7.20 Å, 0; parallel (0.1 μB on Ba and 0.1 μB on In), +13.5. With each relaxed and with the full k-points, this state lies 6.2 meV per magnetic atom below the state that parallel spins led to. Some spins of a parallel start turned over by themselves, so there is no relaxed parallel state to compare with. The list leaves out further states, from +19.1 up. The atoms that count as magnetic here are 1/4 of the Ba and all of the In."], "run_times": {"this_calculation": ["The learned potential PET-OMat, finite-difference Hessian to precondition DFT's relaxation, 4 runs: from 8 s (11 atoms) to 14 s (22 atoms) on 4 vCPUs, summing to 43 s."]}}], "notes_on_the_results": {"notes": ["DFT often gives a metal weak moments that the real one lacks, so this one's may not be real."]}, "run_times": {"relaxation_and_ground_state": ["The learned potential PET-MAD, first guess at the structure, which DFT may not use (11 atoms): 11 s on 4 vCPUs (AMD EPYC).", "Our DFT code, r²SCAN single point (11 atoms, 24 k-points, spin-polarised): 19 s on 4 vCPUs (AMD EPYC).", "Our DFT code, r²SCAN single point, 16 runs (light settings): from 8 s (11 atoms, 135 k-points) to 1.8 min (11 atoms, 135 k-points, spin-polarised) on 16 vCPUs (AMD EPYC), summing to 12 min.", "Our DFT code, r²SCAN relaxation, 3 runs (spin-polarised): from 31 s (11 atoms, 200 k-points, 2 steps) to 91 s (22 atoms, 100 k-points, 5 steps) on 16 vCPUs (AMD EPYC), summing to 2.8 min.", "Our DFT code, r²SCAN single point with band energies (22 atoms, 100 k-points, bands at 92 k-points, spin-polarised): 2.7 min on 16 vCPUs (AMD EPYC).", "Together these used 4.7 vCPU-hours."]}}